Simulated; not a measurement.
{"formula": "AgGaTeS", "space_group": "Cc", "property": "second-order optical susceptibility", "method": {"name": "r²SCAN perturbation theory to third order, for the electrons at low frequency with the ions held, on the structure from r²SCAN+rVV10", "program": "The DFT code, with our own scripts for the figures over directions", "known_error": "In our tests on CdTe, ZnGeP₂, GaAs and ZnO, whose gaps in r²SCAN are under 1.5 eV, the largest entries were 1.2, 1.2, 1.35 and 3.2 times those measured with infrared light (ZnO's by Zu et al., arXiv:2304.14532), and a smaller entry was far rougher."}, "notes": ["The response has local fields but no excitons, and keeps r²SCAN's own gap, which is about 1.1 eV on its k-mesh, though a mesh can miss the band edges.", "d is half of χ⁽²⁾, in Voigt's notation with x along a, y along b and z normal to both. Symmetry, and Kleinman's at low frequency, gives the entries that aren't listed, and all change sign in the inverted crystal.", "A powder's d is Kurtz and Perry's root mean square over orientations, which ignores phase matching. The largest d is a size, without its sign.", "The values leave out spin–orbit coupling.", "The remaining notes are on the crystal's structure and ground state.", "r²SCAN+rVV10 puts Cu's and Ag's filled d levels too high, so such a compound's gap is typically 0.6 to 1.1 eV too narrow, and can close."], "structure": {"cell": {"a": 8.519, "b": 8.545, "c": 6.87, "beta": 125.84}, "sites": [["Ag", "4a", 0, 0.152, 0], ["Ga", "4a", 0.0377, 0.3894, 0.5004], ["Te", "4a", 0.1611, 0.1314, 0.7473], ["S", "4a", 0.1377, 0.3969, 0.253]], "relaxed_in": "r²SCAN+rVV10", "starting_structure": "a calculated one, made by putting other elements into a structure from the Materials Project or the Crystallography Open Database and relaxing it with the learned potential PET-OMat"}, "values": {"powder_d_pm_per_V": 59.1, "largest_d_with_pump_and_harmonic_polarised_alike_pm_per_V": 105, "light_polarised_for_that_d": "at θ = 50° from z and φ = 0° from x", "d_pm_per_V": {"d32": 63.0, "d31": -58.2, "d13": -37.1, "d12": -15.8, "d11": -11.3, "d33": 5.81}, "refractive_indices_for_light_polarised": {"at θ = 44° from z and φ = 180° from x": 2.796, "along b": 2.85, "at θ = 46° from z and φ = 0° from x": 2.882}, "miller_ratio_pm_per_V": 0.166}, "ground_state": {"method": "r²SCAN+rVV10", "program": "dft", "energy_above_hull_meV_per_atom": 27, "magnetic_order": "none"}, "notes_on_the_results": {"notes": ["Miller's ratio is the powder's d over the cube of the mean linear susceptibility. The run bounds its own numerical error at 0.03 pm/V in an entry of d."]}, "run_times": {"this_property": ["r²SCAN DFPT Raman tensors and χ⁽²⁾ with their ground state (8 atoms, 4×4×4 k-mesh, 900-point k-mesh for the density and further k-points of its own for the field's response): 23 min on 16 vCPUs (AMD EPYC)."]}}